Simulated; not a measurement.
{"step": "HCOOH* → COOH* + H*", "covered_by": "CO*, 12 in the cell, or 10.7 a nm²", "face": "Mo(110)", "about": "Part of a network of reactions for the thermal atomic layer deposition of Mo on itself. The slab was cut from the crystal at rev-vdW-DF2's lattice (a = 3.149 Å), and is 6.7 Å thick, with its lowest 50% of atoms held. In rev-vdW-DF2's tests of this slab with Cl, CO and an adatom, a finer k-mesh than the energies' moved an energy of adsorption by up to 0.03 eV (1.5%), a wider cell (where the site was the same) by 0.02 eV (0.8%), and more held layers by 0.02 eV (0.9%), where the percentages are of those energies' mean size. ", "method": "Plane-wave PAW DFT in our DFT code. rev-vdW-DF2 made the structures and vibrations, from starts that learned potentials proposed, and r²SCAN+rVV10, optB88-vdW and RPBE are single points on those structures. optB88-vdW is close kin to rev-vdW-DF2, so their agreement shows little. RPBE has no dispersion, so it binds large fragments too weakly, to the slab and to each other. A star marks what is adsorbed. Energies are electronic, with no zero-point energy unless they say so. PET-MAD ran with D3 dispersion. The slab is Mo64, with its lowest 32 atoms held, in a cell of 1.12 nm² by 22.5 Å, with a dipole correction. Its k-mesh is 2×2 shifted for structures and 3×3 for energies, which are extrapolated from a Gaussian smearing of 0.2 eV. Each energy had a search for lower electronic states. rev-vdW-DF2's also tested for a magnet, and the other methods have spin only where it found one. In a bond or a structure the slab's atoms are marked (s) and the layer's (l), and z is from the slab's highest atom under the layer alone. Atoms count as bonded within 1.22 times the sum of their covalent radii plus 0.1 Å, and hollows of different stacking aren't told apart. Wavenumbers are with the slab held still, so by the reduced mass the stretch of a bond to one of its atoms is too low, by up to about half where that atom is much the lighter. The layer is held still too, so the stretch of a heavy atom's bond to one of its light atoms can be several times too low. The layer's copies are spectators, and whatever the equation names is added to them. Every structure has that same count, which stay whole on the slab but are arranged anew, and its energy is taken against the layer alone, as its own search arranged it, which needn't be the lowest way. What is added can squeeze the spectators into the rest of a small cell, which can cost more than on a wide face at this coverage. Only a metal atom that is added, bare or in a complex, may bond to spectators, and not if one of its ligands is their like. Any other bond to one counts as another species, and so as another step. Whether such a layer would form, or last at a process's temperature, isn't tested here. Each reactant and product is at its lowest found, in a cell of its own with the whole layer.", "the_layer_alone_in_rev-vdW-DF2": {"copies_by_their_bonds": {"C to 1 Mo": 8, "C to 3 Mo": 4}}, "search": "The learned potential PET-MAD began 18 scans and 40 guesses with the bonds half made, tried tops in 96 further arrangements of the spectators, and refined the lowest. DFT tried 2 of its lowest paths, and a lower one may exist. Moves between sites, of the spectators too, are taken to be faster than the step.", "known_errors": ["Against 15 barriers of small molecules on Ru, Rh, Ir and NiAl, derived from measurements (three are those of functionals that match molecular beams, one of them RPBE), the mean absolute error was 0.41 eV (46% of the mean size) in rev-vdW-DF2, 0.50 (55%) in r²SCAN+rVV10, 0.35 (39%) in optB88-vdW and 0.16 (18%) in RPBE. On average rev-vdW-DF2 put the 7 from the gas 0.56 eV (77%) too low, the 5 splittings on the surface 0.29 eV (31%) too low and the 3 recombinations 0.28 eV (22%) too high. In rev-vdW-DF2, 29 differences between them of over 0.2 eV (0.87 on average) were 58% off, and 86% had the right sign. So rev-vdW-DF2 missed our pass mark (0.2 eV and 25%, with differences under 50% off and 85% right in sign). RPBE met it. Trends between faces are barely tested. No measured case had a halogen, a precursor or a large ligand, or was on Mo or a silicide.", "That check is of clean faces. Among spectators only two values were checked, water's binding among O on Ru and CO's barrier to burning among O on Rh (with 0.44 of a layer, against the measured 0.5), and the mean absolute error was 0.18 eV (20% of the mean size) in rev-vdW-DF2, 0.33 (37%) in r²SCAN+rVV10, 0.18 (21%) in optB88-vdW and 0.27 (30%) in RPBE. These are too few for a pass.", "A lower arrangement may exist. A fragment that is no step's reactant has seldom had such a start.", "Of 161 random states and tops on covered faces, a search twice as long from another seed found one lower by over 0.1 eV for 29 (18%), by 1.12 eV at most, and only a higher one for 25. It found one for 1 of the 2 that had none.", "In 14 random cases with no spin in the narrower cells, VASP's r²SCAN+rVV10 gave the saddles' heights over their two ends within 0.008 eV of this program's on average (1.0% of their mean size), and 0.04 eV at worst."], "outcome": "The top is a saddle that was converged on DFT's forces, with a negative curvature along its mode. DFT relaxations from its two sides gave the structures before and after it. Those could stop at 0.05 eV/Å, so either may be a shelf and no true minimum.", "top_above_the_reactants_eV": {"covered": {"rev-vdW-DF2": 0.88, "r²SCAN+rVV10": 0.87, "optB88-vdW": 1.01, "RPBE": 1.15, "range": "0.28 eV, 29% of their mean size (0.14 eV without RPBE)"}, "clean": {"rev-vdW-DF2": 0.42, "r²SCAN+rVV10": 0.41, "optB88-vdW": 0.49, "RPBE": 0.29}}, "top_above_the_free_molecule_eV": {"covered": {"rev-vdW-DF2": 0.16, "r²SCAN+rVV10": -0.14, "optB88-vdW": 0.34, "RPBE": 1.84, "range": "1.98 eV, 319% of their mean size (0.48 eV without RPBE)", "signs": "differ"}, "clean": {"rev-vdW-DF2": -1.27, "r²SCAN+rVV10": -1.53, "optB88-vdW": -1.23, "RPBE": -0.38}}, "top_above_the_products_eV": {"covered": {"rev-vdW-DF2": 1.2, "r²SCAN+rVV10": 1.45, "optB88-vdW": 1.14, "RPBE": 1.02, "range": "0.43 eV, 36% of their mean size (0.31 eV without RPBE)"}, "clean": {"rev-vdW-DF2": 0.84, "r²SCAN+rVV10": 0.94, "optB88-vdW": 0.83, "RPBE": 0.79}}, "reaction_energy_eV": {"covered": {"rev-vdW-DF2": -0.32, "r²SCAN+rVV10": -0.58, "optB88-vdW": -0.13, "RPBE": 0.13, "range": "0.71 eV, 245% of their mean size (0.45 eV without RPBE)", "signs": "differ, but only by RPBE's"}, "clean": {"rev-vdW-DF2": -0.42, "r²SCAN+rVV10": -0.53, "optB88-vdW": -0.34, "RPBE": -0.51}}, "rise_of_the_top_from_the_clean_face_eV": {"rev-vdW-DF2": 1.43, "r²SCAN+rVV10": 1.39, "optB88-vdW": 1.57, "RPBE": 2.23, "range": "0.84 eV, 51% of their mean size (0.18 eV without RPBE)", "signs": "agree"}, "rates": {"about": "By transition-state theory, at kT/h over the highest in free energy of the top and the two sides, with no tunnelling, diffusion or count of equivalent paths. Where two fragments meet, a constant is per site, and is to be multiplied by both coverages. The adsorbate's atoms vibrate harmonically on a rigid slab, with imaginary modes and those under 50 cm⁻¹ raised to that, which understates the entropy of what is loosely bound. They leave out the layer's own vibrations and the entropy of its arrangements.", "°C": [200, 300, 400], "forward": {"rev-vdW-DF2_zero_point_change_to_the_top_eV": -0.18, "rev-vdW-DF2_prefactor_over_the_top_at_300_°C_per_s": "7.1e+12", "log10_rate_constant_per_s": {"rev-vdW-DF2": [5.3, 6.7, 7.7], "r²SCAN+rVV10": [5.4, 6.8, 7.8], "optB88-vdW": [3.9, 5.5, 6.7], "RPBE": [2.4, 4.3, 5.6], "range": [3.0, 2.5, 2.2], "range_without_RPBE": [1.5, 1.3, 1.1]}}, "backward": {"rev-vdW-DF2_zero_point_change_to_the_top_eV": -0.01, "rev-vdW-DF2_prefactor_over_the_top_at_300_°C_per_s": "7.7e+12", "log10_rate_constant_per_s": {"rev-vdW-DF2": [0.3, 2.5, 4.1], "r²SCAN+rVV10": [-2.4, 0.3, 2.2], "optB88-vdW": [0.8, 3.0, 4.5], "RPBE": [2.1, 4.0, 5.4], "range": [4.5, 3.7, 3.2], "range_without_RPBE": [3.2, 2.7, 2.3]}}, "from_the_gas": {"about": "Of an ideal gas that is trapped at every collision, and then either leaves or takes this step, on 15 sites a nm². It assumes a free way to where the path begins, which may be a ready hole in the layer, so the real chance may be orders of magnitude lower.", "collisions_per_site_and_s_at_10_Pa": [12000.0, 11000.0, 10000.0], "log10_chance_per_collision_if_the_way_in_is_free": {"rev-vdW-DF2": [-5.7, -5.5, -5.3], "r²SCAN+rVV10": [-2.6, -2.9, -3.1], "optB88-vdW": [-7.7, -7.1, -6.7], "RPBE": [-23.7, -20.3, -17.9], "range": [21.1, 17.4, 14.8], "range_without_RPBE": [5.1, 4.2, 3.6]}}}, "in_rev-vdW-DF2": {"apart": {"HCOOH*": "O to 2 Mo", "H*": "H to 3 Mo", "COOH*": "O to 3 Mo; C to 3 Mo"}, "along_the_path": {"before": {"eV_against_the_top_on_the_structures_mesh": -0.13, "parting_C2–H3_Å": 1.19, "bonded": "O to 2 Mo; C to 2 Mo; H to 1 Mo"}, "top": {"eV_against_the_top_on_the_structures_mesh": 0.0, "parting_C2–H3_Å": 1.52, "bonded": "O to 2 Mo; C to 2 Mo; H to 1 Mo"}, "after": {"eV_against_the_top_on_the_structures_mesh": -0.73, "parting_C2–H3_Å": 2.38, "bonded": "O to 2 Mo; C to 3 Mo; H to 2 Mo"}}, "at_the_top": {"bonds_to_the_slab_Å": {"O1–Mo(s)": [2.2, 2.21], "C2–Mo(s)": [2.14, 2.64], "H3–Mo(s)": [1.77]}, "own_bonds_Å": {"O1–C2": 1.34, "C2–O4": 1.32, "O4–H5": 0.98}, "bader_charge_e": -0.75, "bader_charges_e": {"O1": -1.11, "C2": 0.95, "H3": -0.12, "O4": -1.07, "H5": 0.6}, "work_function_eV": {"the_layer_alone": 6.63, "with_it": 6.28}, "wavenumbers_cm-1": "691i 126 186 256 283 360 437 555 652 779 1020 1230 1302 1788 3511", "to_the_nearest_spectators_Å": ["H3–C(l) 2.40", "H3–C(l) 2.51", "O1–C(l) 2.69"], "structure_Å": "O1 0.00 0.00 1.67; C2 1.32 0.23 1.73; H3 1.45 1.73 1.49; O4 1.88 -0.04 2.90; H5 1.21 -0.39 3.53; Mo(s) 0.21 -1.36 -0.06; Mo(s) -0.78 1.13 -0.06; Mo(s) 2.06 1.14 -0.06; C(l) -0.64 2.91 1.66; C(l) 3.00 3.68 1.82; C(l) -2.58 -0.74 1.86"}}, "notes": ["In RPBE the reactant lies above the free molecule at this structure, so barriers and rates from that state mean little there."], "doubts": ["The barrier to getting through the layer from the gas has no estimate here, and may be what limits this step."], "run_times": ["a search for a fragment's layers with the learned potential PET-MAD (104 atoms): 2,762 s on 16 vCPUs (AMD EPYC).", "anneals by molecular dynamics, and relaxations with a learned potential, and not DFT (88 atoms): 91 s on one shared H100.", "relaxations with a learned potential, and not DFT (88 atoms): 1 s on one shared H100.", "rev-vdW-DF2 relaxation of a slab in our DFT code, 4 runs (88 atoms): 81 to 189 s each on 16 vCPUs (AMD EPYC).", "rev-vdW-DF2 single point on a slab in our DFT code, with a search for lower electronic states, 3 runs (88 to 93 atoms): 35 to 591 s each on 16 vCPUs (AMD EPYC, Intel Xeon).", "a search for a fragment's poses with the learned potential PET-MAD (69 atoms): 295 s on 16 vCPUs (AMD EPYC).", "a search for a step's saddles with the learned potential PET-MAD, 2 runs (69 to 93 atoms): 465 to 1,393 s each on 16 vCPUs (AMD EPYC).", "a search for a fragment's poses among spectators with the learned potential PET-MAD (93 atoms): 405 s on 16 vCPUs (Intel Xeon).", "rev-vdW-DF2 search for a saddle and its ends in our DFT code, with the learned potential PET-MAD choosing the steps (93 atoms): 817 s on 16 vCPUs (AMD EPYC).", "r²SCAN+rVV10 single point on a slab in our DFT code, with a search for lower electronic states, 2 runs (88 to 93 atoms): 129 to 191 s each on 16 vCPUs (AMD EPYC, Intel Xeon).", "optB88-vdW single point on a slab in our DFT code, with a search for lower electronic states, 2 runs (88 to 93 atoms): 55 to 126 s each on 16 vCPUs (AMD EPYC, Intel Xeon).", "RPBE single point on a slab in our DFT code, with a search for lower electronic states, 2 runs (88 to 93 atoms): 42 to 111 s each on 16 vCPUs (AMD EPYC, Intel Xeon).", "rev-vdW-DF2 force constants of an adsorbate by finite differences in our DFT code (93 atoms): 1,255 s on 16 vCPUs (Intel Xeon)."]}